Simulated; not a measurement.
{"formula": "SrPt2AlSn", "space_group": "P2_1/m", "property": "electric field gradients and quadrupole couplings", "method": {"name": "r²SCAN", "program": "dft", "known_error": "These runs use's own PAW data, which differ from the ground state's."}, "notes": ["The gradients are for atoms at rest. Vzz is the tensor's principal value of largest size. A coupling is the size of eQVzz/h, for the isotope's tabulated quadrupole moment Q (Stone, IAEA, INDC(NDS)-0833, 2021). A site's number counts its element's sites in the structure's order.", "Spin–orbit coupling is left out, which can move the gradients at and beside Pt and Sn. In our tests it moved some heavy elements' by next to nothing, and Bi's in Bi₂Se₃ by over half."], "caution": "Some of these results are doubtful; see the notes after them.", "values": {"sites": {"Sr": {"Vzz_1e21_V_per_m2": -1.46, "asymmetry": 0.89, "isotope": "87Sr", "quadrupole_coupling_size_MHz": 10.8, "highest_NQR_line_MHz": 1.68}, "Pt1": {"Vzz_1e21_V_per_m2": 3.29, "asymmetry": 0.67, "Vzz_axis": "along b"}, "Pt2": {"Vzz_1e21_V_per_m2": 6.3, "asymmetry": 0.79, "Vzz_axis": "along c"}, "Al": {"Vzz_1e21_V_per_m2": 0.58, "asymmetry": 0.02, "isotope": "27Al", "quadrupole_coupling_size_MHz": 2.06, "highest_NQR_line_MHz": 0.619}, "Sn": {"Vzz_1e21_V_per_m2": 1.57, "asymmetry": 0.28}}}, "structure": {"cell": {"a": 4.549, "b": 4.493, "c": 10.579, "beta": 91.43}, "sites": [["Sr", "2e", 0.2372, 0.25, 0.2522], ["Pt", "2e", 0.2588, 0.25, 0.6129], ["Pt", "2e", 0.7892, 0.25, 0.0007], ["Al", "2e", 0.7527, 0.25, 0.5003], ["Sn", "2e", 0.2818, 0.25, 0.8683]], "relaxed_in": "r²SCAN", "starting_structure": "a calculated one from the Open Quantum Materials Database"}, "ground_state": {"method": "r²SCAN", "program": "dft", "energy_above_hull_meV_per_atom": 76, "magnetic_order": "none"}, "notes_on_the_results": {"notes": ["By Löwdin's projections in the DFT code, Pt1's d orbitals hold 9.10 electrons, and dxy + dx²−y² − (dxz + dyz)/2 − dz² is 0.00, with z along the axis of Vzz; Pt2's d orbitals hold 9.11 electrons, and dxy + dx²−y² − (dxz + dyz)/2 − dz² is −0.02, with z along the axis of Vzz. These counts move charge from anions to cations, so they compare only between sites with like neighbours, and to about 0.03 electron. A positive imbalance makes Vzz more positive, but uneven p orbitals, which aren't counted, often outweigh it.", "The gradient at Pt1 and Pt2 is what is left of large parts that cancel.", "At Sr, Al and Sn, a coarser mesh of k-points may change the gradient by up to a quarter, or by 0.04 × 10²¹ V/m² where it is small.", "We haven't compared a gradient at Pt1 and Pt2 with measurement, so the known error doesn't cover it.", "Where the asymmetry is near 1, Vzz's sign and axis say little."]}, "run_times": {"this_property": ["r²SCAN single point with electric field gradients (10 atoms, 1,872 k-points): 90 s on 16 vCPUs (Intel Xeon).", "r²SCAN single point with electric field gradients on a coarser k-mesh as a check (10 atoms, 864 k-points): 2.9 min on 4 vCPUs (Intel Xeon).", "r²SCAN single point (10 atoms, 432 k-points): 35 s on 16 vCPUs (Intel Xeon).", "Together these used 45 vCPU-minutes."]}}